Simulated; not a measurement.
{"formula": "GaGeF5", "space_group": "Immm", "property": "Seebeck coefficient against doping and temperature", "of": {"carriers": "holes"}, "method": {"name": "Boltzmann equation at a constant relaxation time, on HSE06's bands with spin–orbit coupling, as our own script fitted them to its levels and r²SCAN's", "program": "The DFT code and BoltzTraP2 26.3.1", "known_error": "In our only tests with gaps over 1 eV in r²SCAN, on three oxides and TiCoSb, whose gaps reach 2.2 eV, it fell short of all 14 measured coefficients, typically by a third."}, "notes": ["BoltzTraP2 interpolated the bands from 280 k-points that symmetry leaves distinct, and misses further points near the edges by about 1 meV.", "Each mass is that of one parabolic band with as many holes and the same conductivity or Seebeck coefficient.", "While one sign of carrier conducts, the coefficient depends on how the relaxation time changes with energy, and not on its length. The second set of values has scattering in proportion to the density of states, which in doped crystals missed measurements by more, nearly always falling short, and sometimes had the wrong sign.", "Doping only moves the Fermi level in the static crystal's bands, which is crude at 10²¹ per cm³. Phonon drag and polarons are left out, and whether the crystal can be so doped or so heated isn't calculated.", "The remaining notes are on the crystal's structure and ground state.", "The gap of a halide in r²SCAN is typically 25 to 35% too narrow, by our tests."], "caution": "Some of these results are doubtful; see the notes after them.", "structure": {"cell": {"a": 3.815, "b": 6.523, "c": 7.962}, "sites": [["Ga", "2a", 0, 0, 0], ["Ge", "2c", 0.5, 0.5, 0], ["F", "2b", 0, 0.5, 0.5], ["F", "4g", 0, 0.2915, 0], ["F", "4i", 0, 0, 0.2342]], "relaxed_in": "r²SCAN", "starting_structure": "a calculated one from the Alexandria database"}, "values": {"net_doping_per_cm3": [1e+18, 1e+19, 1e+20, 1e+21], "seebeck_coefficient_microvolt_per_K": {"300 K": [666, 468, 274, 105], "600 K": [748, 550, 352, 162], "900 K": [786, 587, 389, 193]}, "seebeck_coefficient_with_scattering_by_density_of_states_microvolt_per_K": {"300 K": [600, 403, 214, 76], "600 K": [713, 515, 320, 150], "900 K": [776, 578, 382, 199]}, "seebeck_coefficient_by_axis_microvolt_per_K": {"a": {"300 K": [673, 475, 282, 115], "600 K": [760, 562, 365, 175], "900 K": [798, 599, 401, 204]}, "b": {"300 K": [622, 424, 230, 70], "600 K": [712, 514, 317, 139], "900 K": [769, 571, 374, 189]}, "c": {"300 K": [660, 462, 267, 85], "600 K": [719, 521, 322, 123], "900 K": [748, 549, 350, 150]}}, "conductivity_over_relaxation_time_1e18_per_ohm_m_s": {"300 K": [0.016, 0.16, 1.5, 13], "600 K": [0.013, 0.13, 1.3, 12], "900 K": [0.012, 0.12, 1.2, 11]}, "conductivity_over_relaxation_time_by_axis_1e18_per_ohm_m_s": {"a": {"300 K": [0.03, 0.3, 3.0, 28], "600 K": [0.028, 0.28, 2.7, 26], "900 K": [0.026, 0.26, 2.6, 26]}, "b": {"300 K": [0.0029, 0.029, 0.27, 1.5], "600 K": [0.0017, 0.017, 0.17, 1.3], "900 K": [0.0014, 0.014, 0.13, 1.2]}, "c": {"300 K": [0.014, 0.14, 1.4, 11], "600 K": [0.01, 0.1, 0.99, 8.2], "900 K": [0.0077, 0.077, 0.76, 6.5]}}, "fermi_level_below_the_valence_band_top_eV": {"300 K": [-0.14, -0.08, -0.01, 0.08], "600 K": [-0.33, -0.21, -0.09, 0.05], "900 K": [-0.54, -0.36, -0.18, 0.02]}, "conductivity_mass_in_electron_masses": {"300 K": [1.8, 1.8, 1.8, 2.1], "600 K": [2.1, 2.1, 2.2, 2.3], "900 K": [2.4, 2.4, 2.4, 2.5]}, "seebeck_mass_in_electron_masses": {"300 K": [3.8, 3.8, 3.8, 3.8], "600 K": [3.6, 3.6, 3.6, 3.4], "900 K": [3.2, 3.2, 3.2, 3.0]}, "highest_power_factor_over_relaxation_time_1e10_W_per_m_K2_s": {"300 K": 16, "600 K": 31, "900 K": 41}, "doping_at_that_power_factor_per_cm3": {"300 K": 5e+20, "600 K": 9e+20, "900 K": 1e+21}, "seebeck_coefficient_at_that_power_factor_microvolt_per_K": {"300 K": 151, "600 K": 171, "900 K": 193}, "gap_of_these_bands_eV": 4.62}, "ground_state": {"method": "r²SCAN", "program": "dft", "energy_above_hull_meV_per_atom": 119, "magnetic_order": "none"}, "notes_on_the_results": {"notes": ["The bands are r²SCAN's, corrected by a fit to HSE06's own levels at 60 k-points. Near the edges the fit misses a point that is left out of it by about 1 meV, on average.", "The bands have a gap of 4.62 eV, against a gap of 3.63 eV in r²SCAN with spin–orbit coupling.", "Within 0.3 eV of their top, the valence bands have maxima at the zone-boundary point k = (0.5, 0.5, 0) (2 valleys). Here k is in the reciprocal axes of the conventional cell. Valleys with a barrier of under 15 meV between them count as one.", "The values without an axis are for grains of all orientations side by side. It can conduct under 5% as well along b as it does at best, so the coefficient there is of little use.", "The highest power factor is sought among the dopings of 10¹⁷ to 10²¹ per cm³ that give the coefficient the carriers' own sign, and leave the Fermi level within 0.5 eV of the gap. At 900 K it is still rising at one of those limits."]}, "run_times": {"this_property": ["r²SCAN+SOC single point with band energies, 3 runs (7 atoms, 96 k-points): from 11 s (bands at 39 k-points) to 13 s (bands at 201 k-points) on 16 vCPUs (Intel Xeon), summing to 37 s.", "r²SCAN+SOC single point with band energies, 2 runs (7 atoms, 96 k-points): 11 s (bands at 12 k-points) and 11 s (bands at 9 k-points) on 4 vCPUs (Intel Xeon).", "Gaussian-process model of a hybrid's correction to the bands, 3 runs: 1 s each on 4 vCPUs (AMD EPYC), summing to 3 s.", "HSE06+SOC single point with band energies, 2 runs (7 atoms, 45 k-points, light settings): 25 s (bands at 20 k-points) and 42 s (bands at 28 k-points) on 16 vCPUs (Intel Xeon).", "BoltzTraP2, band interpolation and Boltzmann transport (7 atoms, 2 bands, 280 irreducible k-points): 4 s on 4 vCPUs (AMD EPYC).", "BoltzTraP2, band interpolation and search for valleys (7 atoms, 2 bands, 280 irreducible k-points): 4 s on 4 vCPUs (AMD EPYC).", "Together these used 30 vCPU-minutes."]}}